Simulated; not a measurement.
{"formula": "YIrSi", "space_group": "Pnma", "property": "core-level binding energy in X-ray photoemission", "of": {"line": "Si 2p3/2"}, "method": {"name": "HSE06 without the valence electrons' spin–orbit coupling, with a core electron lifted to the Fermi level on one atom in a supercell of 48 atoms, and the valence electrons relaxed (ΔSCF)", "program": "our DFT code", "known_error": "In our tests without moments, this calculation in HSE06 missed 25 measured lines of B to Ti by 0.45 eV on average, mostly on the low side."}, "notes": ["The energies are the calculation's own, with no measured line to set their scale. In the supercell, our DFT code's search for a lower state of the electrons was off. Satellites, vibrations and surfaces are left out."], "structure": {"cell": {"a": 6.852, "b": 4.222, "c": 7.428}, "sites": [["Y", "4c", 0.0014, 0.25, 0.1877], ["Ir", "4c", 0.1559, 0.25, 0.5665], ["Si", "4c", 0.3002, 0.25, 0.8912]], "relaxed_in": "r²SCAN", "starting_structure": "a calculated one from the Materials Project"}, "values": {"binding_energy_from_the_fermi_level_eV": 99.03, "counted_from": "the Fermi level"}, "ground_state": {"method": "r²SCAN", "program": "our DFT code", "energy_above_hull_meV_per_atom": 0, "magnetic_order": "none"}, "notes_on_the_results": {"notes": ["The same calculation in plain r²SCAN gives 100.66 eV. Part of that difference is the core's own, and alike in all of the element's crystals.", "The remaining notes are on the crystal's structure and ground state.", "An estimate puts this formula's other structure higher. It rests on a stored DFT result in ABINIT's r²SCAN, shifted by a fit to the scale of our DFT code's r²SCAN. Only the shift depends on a structure that a learned potential relaxed."]}, "run_times": {"this_property": ["Our DFT code, HSE06 single point (12 atoms, 108 k-points): 59 s on 16 vCPUs (AMD EPYC).", "Our DFT code, HSE06 ΔSCF core-level binding energy from a ground state and a spin-polarised core-hole run (48 atoms, 3×3×3 k-mesh): 29 min on 32 vCPUs (AMD EPYC).", "Our DFT code, r²SCAN single point (12 atoms, 108 k-points): 6 s on 4 vCPUs (AMD EPYC).", "Our DFT code, r²SCAN ΔSCF core-level binding energy from a ground state and a spin-polarised core-hole run (48 atoms, 3×3×3 k-mesh): 2.2 min on 16 vCPUs (AMD EPYC).", "Together these used 16 vCPU-hours."]}}